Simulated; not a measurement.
{"formula": "Ga2Se3", "space_group": "Cc", "property": "the band gap in the modified Becke–Johnson potential, a semilocal stand-in for a hybrid", "method": {"name": "the mBJ potential, starting from the crystal as relaxed in r²SCAN", "program": "VASP 6.6.1", "run_in": "mBJ", "in_general": "Tran and Blaha's potential (2009) is made for gaps. It is self-consistent on the ground state's structure and magnetic order, without spin–orbit coupling. In our tests against measured gaps, it erred by 0.2 eV without bias for 29 common s–p semiconductors, where r²SCAN was 0.55 too low. mBJ averaged 0.7 too low for wide-gap insulators, 0.4 for empty d shells and 1.3 for copper(I). Open d shells can be far off. VASP gives the potential and its levels, and our own scripts find the band edges.", "caveats": ["The authors of mBJ fitted its two parameters to the measured band gaps of 23 solids, and this crystal may have been among them."]}, "values": {"band_gap_in_mBJ_in_eV": 2.08, "excess_of_the_least_direct_gap_over_the_band_gap_in_mBJ_in_eV": 0}, "structure": {"cell": {"a": 6.727, "b": 11.829, "c": 6.696, "beta": 108.6}, "sites": [["Ga", "4a", 0, 0.085, 0], ["Ga", "4a", 0.032, 0.2514, 0.5036], ["Se", "4a", 0.1342, 0.4146, 0.3631], ["Se", "4a", 0.145, 0.2565, 0.8898], ["Se", "4a", 0.1617, 0.0782, 0.3849]], "relaxed_in": "r²SCAN", "starting_structure": "a measured one from the Crystallography Open Database"}, "notes_on_the_results": {"notes": ["Band gap in mBJ, by VASP, on the structure that r²SCAN gave: 2.08 eV, direct, at Γ.", "The potential's strength c, which follows from the cell's mean of |∇ρ|/ρ, is 1.26. Becke and Johnson's own potential has c = 1.", "Band gap in r²SCAN itself, by our DFT code in the ground state: 1.62 eV, direct, at Γ."]}, "run_times": {"this_calculation": ["VASP, mBJ ground state and band-edge search (10 atoms, 36 k-points): 82 s on 16 vCPUs (AMD EPYC)."]}}